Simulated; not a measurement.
{"material": "amorphous Ti₀.₉Dy₀.₁O₁.₉₅ on GaN", "family": "amorphous insulators on GaN and silicon carbide", "design": {"channel": "GaN", "host": "Ti", "guest": "Dy", "share": 0.1, "nitrogen": 0}, "what": "one periodic stack of amorphous Ti₀.₉Dy₀.₁O₁.₉₅ and GaN(0001), with two interfaces", "formula": "Dy4Ga120Ti33H18N120O81", "method": "Quenched from the melt with the learned potential PET-MAD, and partly relaxed in r²SCAN (our DFT code) with the channel's inner planes held. The barriers use this stack's line-up, HSE06 edges for the channel, and dielectric-dependent PBE0 edges for the vibrating glass. The channel is two mirrored halves, whose backs are capped with hydrogen and face each other across a gap.", "check_against_measurements": {"summary": "Barriers for holes were compared with 18 photoemission values from three groups, mostly of simple oxides on GaN. A change of insulator within one group's values was 0.63 eV off, against 1.03 eV for predicting no change, but among the metal oxides alone it was hardly better than predicting no change. Barriers for electrons failed the same check (1.6 eV off, no better than no change), and oxynitrides, the interface's own dipole and the other properties are unchecked.", "properties": {"barrier for holes": {"bar": "missed, with an error in a change of 0.63 eV, where 0.5 was allowed and predicting no change gives 1.03", "least_change_taken_as_resolved": "0.65 eV"}}, "failed": {"barrier for electrons": "an error in a change of 1.63 eV, against a bar of 0.50 and 1.60 for predicting no change"}}, "known_limit": "Against 12 measured cases on GaN and SiC, ten of this method's conduction edges were within about 0.8 eV, as often high as low. MgO's was about 3 eV too low, and that of an oxide of Al and Ti 1.5 eV too high. So a change in the barrier for electrons between insulators was no better than predicting none. Where our DFT code holds a lanthanide's 4f shell in the core, it uses pslibrary's PAW files with an added f projector. That projector was set by agreement with VASP, so a repeat in VASP isn't wholly independent.", "caveats": ["The learned potential treated Dy as Y. DFT has Dy with its 4f shell in the core, so the edges leave out any 4f levels.", "By our own rule, a cell is partly crystallised if its cations' strongest Bragg peak is over half a perfect crystal's. Glassy ones have 0.15 to 0.4 of it, and some lie between.", "The hybrid's gaps of these glasses can miss those of real films by about 2 eV either way. Silica's is 9.9 eV against a measured 8.9 (Afanas'ev and Stesmans, 2000), and MgO's barriers on GaN are 2.3 eV for holes and 0.1 for electrons, against a measured 1.2 and 2.8 (Supardan and colleagues, 2019)."], "against_photoemission": "This very pair wasn't compared. In the check's TiO₂ on GaN, the insulator's conduction edge over the channel's valence edge is 0.53 eV above one group's measured value, and the barrier for holes is 0.34 eV above one group's measured value. This design may miss by another amount.", "quench_ps": 13.8, "partly_crystallised": false, "strongest_bragg_peak_of_the_cations": 0.407, "barriers_ev": {"electrons": 0.576, "holes": 0.827}, "r2scan_gap_at_one_k_point_ev": 2.311, "largest_force_left_ev_angstrom": 0.06, "structure_from_learned_potential": {"lattice_angstrom": [[9.567, 5.524, 0.0], [-9.567, 5.524, 0.0], [0.0, 0.0, 45.873]], "sites_fractional": [["Ga", 0.9988, 0.5022, 0.6094], ["Ga", 0.1617, 0.8314, 0.6118], ["Ga", 0.9963, 0.0006, 0.6112], ["Ga", 0.1624, 0.333, 0.609], ["Ga", 0.3327, 0.6668, 0.6136], ["Ga", 0.3278, 0.1654, 0.6095], ["Ga", 0.4942, 0.4999, 0.6115], ["Ga", 0.6667, 0.8353, 0.6131], ["Ga", 0.4899, 0.998, 0.6108], ["Ga", 0.6597, 0.3313, 0.6135], ["Ga", 0.8294, 0.6657, 0.6126], ["Ga", 0.8278, 0.1701, 0.6126], ["N", 0.1698, 0.6696, 0.5976], ["N", 0.3252, 0.9967, 0.5961], ["N", 0.1607, 0.1652, 0.5968], ["N", 0.3305, 0.5022, 0.5969], ["N", 0.4992, 0.8333, 0.5989], ["N", 0.4964, 0.3339, 0.5978], ["N", 0.6645, 0.6674, 0.5986], ["N", 0.8295, 0.004, 0.5983], ["N", 0.6587, 0.1654, 0.5982], ["N", 0.8268, 0.4982, 0.5982], ["N", 0.9951, 0.8314, 0.5979], ["N", 0.9945, 0.3334, 0.5973], ["Ga", 0.1684, 0.6679, 0.5551], ["Ga", 0.3322, 0.999, 0.5544], ["Ga", 0.1658, 0.166, 0.5545], ["Ga", 0.3336, 0.5012, 0.5549], ["Ga", 0.4999, 0.8328, 0.5558], ["Ga", 0.5002, 0.3337, 0.5552], ["Ga", 0.6667, 0.667, 0.5556], ["Ga", 0.8324, 0.0006, 0.5555], ["Ga", 0.6656, 0.1668, 0.5555], ["Ga", 0.8316, 0.4996, 0.5554], ["Ga", 0.9995, 0.8328, 0.5553], ["Ga", 0.9988, 0.3329, 0.5547], ["N", 0.0, 0.5, 0.5411], ["N", 0.1667, 0.8333, 0.5411], ["N", 0.0, 0.0, 0.5411], ["N", 0.1667, 0.3333, 0.5411], ["N", 0.3333, 0.6667, 0.5411], ["N", 0.3333, 0.1667, 0.5411], ["N", 0.5, 0.5, 0.5411], ["N", 0.6667, 0.8333, 0.5411], ["N", 0.5, 0.0, 0.5411], ["N", 0.6667, 0.3333, 0.5411], ["N", 0.8333, 0.6667, 0.5411], ["N", 0.8333, 0.1667, 0.5411], ["Ga", 0.0, 0.5, 0.4984], ["Ga", 0.1667, 0.8333, 0.4984], ["Ga", 0.0, 0.0, 0.4984], ["Ga", 0.1667, 0.3333, 0.4984], ["Ga", 0.3333, 0.6667, 0.4984], ["Ga", 0.3333, 0.1667, 0.4984], ["Ga", 0.5, 0.5, 0.4984], ["Ga", 0.6667, 0.8333, 0.4984], ["Ga", 0.5, 0.0, 0.4984], ["Ga", 0.6667, 0.3333, 0.4984], ["Ga", 0.8333, 0.6667, 0.4984], ["Ga", 0.8333, 0.1667, 0.4984], ["N", 0.1667, 0.6667, 0.4844], ["N", 0.3333, 1.0, 0.4844], ["N", 0.1667, 0.1667, 0.4844], ["N", 0.3333, 0.5, 0.4844], ["N", 0.5, 0.8333, 0.4844], ["N", 0.5, 0.3333, 0.4844], ["N", 0.6667, 0.6667, 0.4844], ["N", 0.8333, 1.0, 0.4844], ["N", 0.6667, 0.1667, 0.4844], ["N", 0.8333, 0.5, 0.4844], ["N", 0.0, 0.8333, 0.4844], ["N", 1.0, 0.3333, 0.4844], ["Ga", 0.1667, 0.6667, 0.4418], ["Ga", 0.3333, 1.0, 0.4418], ["Ga", 0.1667, 0.1667, 0.4418], ["Ga", 0.3333, 0.5, 0.4418], ["Ga", 0.5, 0.8333, 0.4418], ["Ga", 0.5, 0.3333, 0.4418], ["Ga", 0.6667, 0.6667, 0.4418], ["Ga", 0.8333, 1.0, 0.4418], ["Ga", 0.6667, 0.1667, 0.4418], ["Ga", 0.8333, 0.5, 0.4418], ["Ga", 0.0, 0.8333, 0.4418], ["Ga", 1.0, 0.3333, 0.4418], ["N", 0.0, 0.5, 0.4278], ["N", 0.1667, 0.8333, 0.4278], ["N", 0.0, 0.0, 0.4278], ["N", 0.1667, 0.3333, 0.4278], ["N", 0.3333, 0.6667, 0.4278], ["N", 0.3333, 0.1667, 0.4278], ["N", 0.5, 0.5, 0.4278], ["N", 0.6667, 0.8333, 0.4278], ["N", 0.5, 0.0, 0.4278], ["N", 0.6667, 0.3333, 0.4278], ["N", 0.8333, 0.6667, 0.4278], ["N", 0.8333, 0.1667, 0.4278], ["Ga", 0.0, 0.5, 0.3852], ["Ga", 0.1667, 0.8333, 0.3852], ["Ga", 0.0, 0.0, 0.3852], ["Ga", 0.1667, 0.3333, 0.3852], ["Ga", 0.3333, 0.6667, 0.3852], ["Ga", 0.3333, 0.1667, 0.3852], ["Ga", 0.5, 0.5, 0.3852], ["Ga", 0.6667, 0.8333, 0.3852], ["Ga", 0.5, 0.0, 0.3852], ["Ga", 0.6667, 0.3333, 0.3852], ["Ga", 0.8333, 0.6667, 0.3852], ["Ga", 0.8333, 0.1667, 0.3852], ["N", 0.1667, 0.6667, 0.3712], ["N", 0.3333, 1.0, 0.3712], ["N", 0.1667, 0.1667, 0.3712], ["N", 0.3333, 0.5, 0.3712], ["N", 0.5, 0.8333, 0.3712], ["N", 0.5, 0.3333, 0.3712], ["N", 0.6667, 0.6667, 0.3712], ["N", 0.8333, 1.0, 0.3712], ["N", 0.6667, 0.1667, 0.3712], ["N", 0.8333, 0.5, 0.3712], ["N", 0.0, 0.8333, 0.3712], ["N", 1.0, 0.3333, 0.3712], ["H", 0.3333, 1.0, 0.349], ["H", 0.1667, 0.1667, 0.349], ["H", 0.3333, 0.5, 0.349], ["H", 0.5, 0.8333, 0.349], ["H", 0.6667, 0.6667, 0.349], ["H", 0.6667, 0.1667, 0.349], ["H", 0.8333, 0.5, 0.349], ["H", 0.0, 0.8333, 0.349], ["H", 1.0, 0.3333, 0.349], ["Ga", 0.9985, 0.5005, 0.0004], ["Ga", 0.1737, 0.8368, 0.0002], ["Ga", 0.0027, 0.0041, 0.0002], ["Ga", 0.1677, 0.3346, 0.0017], ["Ga", 0.3284, 0.6641, 0.0014], ["Ga", 0.3332, 0.1709, 0.0004], ["Ga", 0.4961, 0.5017, 0.0005], ["Ga", 0.6704, 0.837, 0.9999], ["Ga", 0.5017, 0.006, 0.0008], ["Ga", 0.6643, 0.3364, 0.0009], ["Ga", 0.8306, 0.6676, 0.9956], ["Ga", 0.8336, 0.1664, 0.0019], ["N", 0.1632, 0.6663, 0.0148], ["N", 0.3365, 0.0069, 0.0145], ["N", 0.1669, 0.1683, 0.015], ["N", 0.3316, 0.501, 0.0154], ["N", 0.4998, 0.8352, 0.0126], ["N", 0.4973, 0.3362, 0.0151], ["N", 0.6666, 0.668, 0.0128], ["N", 0.8353, 0.0009, 0.0152], ["N", 0.67, 0.1722, 0.0148], ["N", 0.8331, 0.505, 0.0129], ["N", 0.0012, 0.8334, 0.0115], ["N", 0.0005, 0.3348, 0.0147], ["Ga", 0.1659, 0.6663, 0.0569], ["Ga", 0.3338, 0.0013, 0.0568], ["Ga", 0.1669, 0.1668, 0.057], ["Ga", 0.3334, 0.4999, 0.0572], ["Ga", 0.5004, 0.8337, 0.0561], ["Ga", 0.4993, 0.3335, 0.0569], ["Ga", 0.6673, 0.6667, 0.0558], ["Ga", 0.8339, 0.0001, 0.0571], ["Ga", 0.6674, 0.1679, 0.057], ["Ga", 0.8335, 0.5014, 0.0558], ["Ga", 0.9996, 0.8326, 0.0553], ["Ga", 0.0003, 0.3338, 0.0569], ["N", 0.0, 0.5, 0.0706], ["N", 0.1667, 0.8333, 0.0706], ["N", 0.0, 0.0, 0.0706], ["N", 0.1667, 0.3333, 0.0706], ["N", 0.3333, 0.6667, 0.0706], ["N", 0.3333, 0.1667, 0.0706], ["N", 0.5, 0.5, 0.0706], ["N", 0.6667, 0.8333, 0.0706], ["N", 0.5, 0.0, 0.0706], ["N", 0.6667, 0.3333, 0.0706], ["N", 0.8333, 0.6667, 0.0706], ["N", 0.8333, 0.1667, 0.0706], ["Ga", 0.0, 0.5, 0.1132], ["Ga", 0.1667, 0.8333, 0.1132], ["Ga", 0.0, 0.0, 0.1132], ["Ga", 0.1667, 0.3333, 0.1132], ["Ga", 0.3333, 0.6667, 0.1132], ["Ga", 0.3333, 0.1667, 0.1132], ["Ga", 0.5, 0.5, 0.1132], ["Ga", 0.6667, 0.8333, 0.1132], ["Ga", 0.5, 0.0, 0.1132], ["Ga", 0.6667, 0.3333, 0.1132], ["Ga", 0.8333, 0.6667, 0.1132], ["Ga", 0.8333, 0.1667, 0.1132], ["N", 0.1667, 0.6667, 0.1272], ["N", 0.3333, 1.0, 0.1272], ["N", 0.1667, 0.1667, 0.1272], ["N", 0.3333, 0.5, 0.1272], ["N", 0.5, 0.8333, 0.1272], ["N", 0.5, 0.3333, 0.1272], ["N", 0.6667, 0.6667, 0.1272], ["N", 0.8333, 1.0, 0.1272], ["N", 0.6667, 0.1667, 0.1272], ["N", 0.8333, 0.5, 0.1272], ["N", 0.0, 0.8333, 0.1272], ["N", 1.0, 0.3333, 0.1272], ["Ga", 0.1667, 0.6667, 0.1698], ["Ga", 0.3333, 1.0, 0.1698], ["Ga", 0.1667, 0.1667, 0.1698], ["Ga", 0.3333, 0.5, 0.1698], ["Ga", 0.5, 0.8333, 0.1698], ["Ga", 0.5, 0.3333, 0.1698], ["Ga", 0.6667, 0.6667, 0.1698], ["Ga", 0.8333, 1.0, 0.1698], ["Ga", 0.6667, 0.1667, 0.1698], ["Ga", 0.8333, 0.5, 0.1698], ["Ga", 0.0, 0.8333, 0.1698], ["Ga", 1.0, 0.3333, 0.1698], ["N", 0.0, 0.5, 0.1838], ["N", 0.1667, 0.8333, 0.1838], ["N", 0.0, 0.0, 0.1838], ["N", 0.1667, 0.3333, 0.1838], ["N", 0.3333, 0.6667, 0.1838], ["N", 0.3333, 0.1667, 0.1838], ["N", 0.5, 0.5, 0.1838], ["N", 0.6667, 0.8333, 0.1838], ["N", 0.5, 0.0, 0.1838], ["N", 0.6667, 0.3333, 0.1838], ["N", 0.8333, 0.6667, 0.1838], ["N", 0.8333, 0.1667, 0.1838], ["Ga", 0.0, 0.5, 0.2265], ["Ga", 0.1667, 0.8333, 0.2265], ["Ga", 0.0, 0.0, 0.2265], ["Ga", 0.1667, 0.3333, 0.2265], ["Ga", 0.3333, 0.6667, 0.2265], ["Ga", 0.3333, 0.1667, 0.2265], ["Ga", 0.5, 0.5, 0.2265], ["Ga", 0.6667, 0.8333, 0.2265], ["Ga", 0.5, 0.0, 0.2265], ["Ga", 0.6667, 0.3333, 0.2265], ["Ga", 0.8333, 0.6667, 0.2265], ["Ga", 0.8333, 0.1667, 0.2265], ["N", 0.1667, 0.6667, 0.2404], ["N", 0.3333, 1.0, 0.2404], ["N", 0.1667, 0.1667, 0.2404], ["N", 0.3333, 0.5, 0.2404], ["N", 0.5, 0.8333, 0.2404], ["N", 0.5, 0.3333, 0.2404], ["N", 0.6667, 0.6667, 0.2404], ["N", 0.8333, 1.0, 0.2404], ["N", 0.6667, 0.1667, 0.2404], ["N", 0.8333, 0.5, 0.2404], ["N", 0.0, 0.8333, 0.2404], ["N", 1.0, 0.3333, 0.2404], ["H", 0.3333, 1.0, 0.2627], ["H", 0.1667, 0.1667, 0.2627], ["H", 0.3333, 0.5, 0.2627], ["H", 0.5, 0.8333, 0.2627], ["H", 0.6667, 0.6667, 0.2627], ["H", 0.6667, 0.1667, 0.2627], ["H", 0.8333, 0.5, 0.2627], ["H", 0.0, 0.8333, 0.2627], ["H", 1.0, 0.3333, 0.2627], ["O", 0.2343, 0.7806, 0.8283], ["Ti", 0.4944, 0.129, 0.7208], ["Ti", 0.9785, 0.4521, 0.721], ["Ti", 0.4079, 0.9274, 0.8416], ["O", 0.9026, 0.8901, 0.9134], ["O", 0.7262, 0.0068, 0.7533], ["O", 0.6322, 0.4124, 0.7883], ["O", 0.3466, 0.8754, 0.7048], ["O", 0.875, 0.8485, 0.7541], ["O", 0.8761, 0.3302, 0.9106], ["Ti", 0.3019, 0.4747, 0.6695], ["Ti", 0.7716, 0.674, 0.9177], ["Ti", 0.2896, 0.7609, 0.936], ["O", 0.8567, 0.1626, 0.9615], ["O", 0.8161, 0.2922, 0.789], ["O", 0.1635, 0.332, 0.9604], ["O", 0.1699, 0.4563, 0.7021], ["O", 0.9897, 0.844, 0.6984], ["O", 0.4743, 0.494, 0.6515], ["Dy", 0.991, 0.6609, 0.8408], ["O", 0.4617, 0.4903, 0.9607], ["O", 0.2486, 0.6821, 0.7561], ["O", 0.6594, 0.7458, 0.8981], ["O", 0.9518, 0.075, 0.86], ["O", 0.3668, 0.0318, 0.8662], ["Ti", 0.8147, 0.4619, 0.7865], ["O", 0.8966, 0.663, 0.7954], ["O", 0.8622, 0.2531, 0.7137], ["O", 0.8968, 0.4942, 0.7497], ["O", 0.3232, 0.0872, 0.7043], ["O", 0.4396, 0.967, 0.65], ["Ti", 0.9802, 0.5358, 0.9045], ["O", 0.1438, 0.8289, 0.6536], ["O", 0.8769, 0.6168, 0.8953], ["O", 0.8169, 0.6718, 0.9554], ["Ti", 0.7431, 0.2619, 0.6793], ["O", 0.1375, 0.6972, 0.915], ["O", 0.7258, 0.0267, 0.8141], ["Ti", 0.7026, 0.8073, 0.7325], ["O", 0.5101, 0.7566, 0.7268], ["O", 0.197, 0.0988, 0.8986], ["O", 0.8887, 0.8995, 0.8127], ["O", 0.0783, 0.1437, 0.7296], ["O", 0.0079, 0.172, 0.9164], ["O", 0.0433, 0.532, 0.8023], ["Ti", 0.5882, 0.0062, 0.7839], ["Ti", 0.4364, 0.6568, 0.7628], ["Dy", 0.0063, 0.296, 0.8756], ["O", 0.3159, 0.5713, 0.8005], ["O", 0.6033, 0.0898, 0.6951], ["Dy", 0.5116, 0.8574, 0.6807], ["O", 0.0239, 0.5123, 0.8686], ["O", 0.513, 0.0751, 0.7571], ["O", 0.8245, 0.9615, 0.7072], ["O", 0.5952, 0.311, 0.7154], ["O", 0.7003, 0.0142, 0.9129], ["O", 0.0109, 0.2808, 0.8278], ["Ti", 0.8392, 0.8549, 0.6744], ["O", 0.7829, 0.4613, 0.8332], ["Ti", 0.175, 0.1778, 0.9364], ["O", 0.8556, 0.4615, 0.6919], ["Ti", 0.5563, 0.8248, 0.8961], ["Ti", 0.2339, 0.6668, 0.7973], ["O", 0.0498, 0.3589, 0.7503], ["Ti", 0.6154, 0.4453, 0.8275], ["O", 0.9631, 0.9764, 0.6506], ["O", 0.472, 0.3209, 0.8544], ["O", 0.251, 0.8465, 0.9642], ["O", 0.5066, 0.2061, 0.9123], ["O", 0.0148, 0.5527, 0.6478], ["O", 0.3008, 0.6279, 0.9619], ["Ti", 0.2162, 0.3553, 0.7265], ["Ti", 0.0335, 0.9454, 0.7311], ["O", 0.5536, 0.0592, 0.9625], ["Ti", 0.8969, 0.0697, 0.8181], ["Ti", 0.8971, 0.1368, 0.7391], ["Ti", 0.8453, 0.9999, 0.937], ["O", 0.1493, 0.8948, 0.7483], ["O", 0.8145, 0.2055, 0.6517], ["Ti", 0.3874, 0.187, 0.8816], ["O", 0.461, 0.8241, 0.7869], ["O", 0.8322, 0.6721, 0.6549], ["Ti", 0.985, 0.6535, 0.6722], ["O", 0.0828, 0.6515, 0.7072], ["O", 0.3516, 0.6578, 0.6549], ["O", 0.1707, 0.3447, 0.6486], ["O", 0.1422, 0.4449, 0.914], ["O", 0.6647, 0.6263, 0.8243], ["O", 0.3574, 0.3903, 0.7], ["O", 0.0236, 0.0403, 0.9603], ["Ti", 0.5783, 0.0838, 0.9257], ["O", 0.6765, 0.8377, 0.6541], ["O", 0.4376, 0.9139, 0.9154], ["Ti", 0.2124, 0.7869, 0.7307], ["Ti", 0.5092, 0.3665, 0.9391], ["O", 0.6173, 0.4987, 0.9142], ["Ti", 0.0165, 0.9784, 0.8815], ["Ti", 0.3008, 0.9944, 0.6693], ["O", 0.6207, 0.7014, 0.7695], ["Ti", 0.9889, 0.3259, 0.9416], ["O", 0.6294, 0.3521, 0.9626], ["O", 0.649, 0.3309, 0.6542], ["O", 0.6968, 0.6881, 0.7049], ["Ti", 0.9956, 0.3404, 0.7913], ["O", 0.3298, 0.3473, 0.9164], ["O", 0.5085, 0.8599, 0.8607], ["Dy", 0.5978, 0.4653, 0.6857], ["O", 0.3181, 0.1882, 0.96], ["O", 0.0299, 0.8572, 0.8607], ["O", 0.9607, 0.1518, 0.7805], ["O", 0.3435, 0.4726, 0.7527], ["Ti", 0.3161, 0.4989, 0.9328], ["O", 0.3083, 0.1301, 0.6484], ["O", 0.507, 0.0529, 0.8155], ["Ti", 0.7859, 0.7423, 0.7942], ["O", 0.9879, 0.4689, 0.9605], ["O", 0.3978, 0.6655, 0.9125], ["O", 0.7212, 0.8734, 0.961]]}, "structure_after_r2scan": {"lattice_angstrom": [[9.567, 5.524, 0.0], [-9.567, 5.524, 0.0], [0.0, 0.0, 45.873]], "sites_fractional": [["Ga", 0.0009, 0.5014, 0.6092], ["Ga", 0.1634, 0.8299, 0.6118], ["Ga", 0.9981, 0.9989, 0.6112], ["Ga", 0.1645, 0.3319, 0.6091], ["Ga", 0.3349, 0.6651, 0.6136], ["Ga", 0.3301, 0.164, 0.6095], ["Ga", 0.4968, 0.4985, 0.6114], ["Ga", 0.6696, 0.8338, 0.613], ["Ga", 0.4923, 0.9961, 0.6109], ["Ga", 0.6624, 0.3303, 0.6135], ["Ga", 0.832, 0.664, 0.6126], ["Ga", 0.8296, 0.1696, 0.6126], ["N", 0.1722, 0.6688, 0.5975], ["N", 0.3275, 0.9952, 0.5962], ["N", 0.1628, 0.1641, 0.5969], ["N", 0.3326, 0.5008, 0.5969], ["N", 0.5015, 0.8315, 0.5989], ["N", 0.4986, 0.3325, 0.5978], ["N", 0.6669, 0.6661, 0.5986], ["N", 0.8318, 0.0033, 0.5984], ["N", 0.6604, 0.1642, 0.5982], ["N", 0.8292, 0.4972, 0.598], ["N", 0.9972, 0.8301, 0.5978], ["N", 0.9969, 0.3326, 0.5973], ["Ga", 0.1688, 0.668, 0.5551], ["Ga", 0.3325, 0.9989, 0.5545], ["Ga", 0.166, 0.1659, 0.5546], ["Ga", 0.3338, 0.5011, 0.5549], ["Ga", 0.5002, 0.8327, 0.5558], ["Ga", 0.5005, 0.3336, 0.5553], ["Ga", 0.6671, 0.6669, 0.5556], ["Ga", 0.8327, 0.0006, 0.5556], ["Ga", 0.6657, 0.1666, 0.5555], ["Ga", 0.8319, 0.4996, 0.5554], ["Ga", 0.9998, 0.8326, 0.5553], ["Ga", 0.9991, 0.3328, 0.5548], ["N", 0.0, 0.5, 0.5411], ["N", 0.1667, 0.8333, 0.5411], ["N", 0.0, 0.0, 0.5411], ["N", 0.1667, 0.3333, 0.5411], ["N", 0.3333, 0.6667, 0.5411], ["N", 0.3333, 0.1667, 0.5411], ["N", 0.5, 0.5, 0.5411], ["N", 0.6667, 0.8333, 0.5411], ["N", 0.5, 0.0, 0.5411], ["N", 0.6667, 0.3333, 0.5411], ["N", 0.8333, 0.6667, 0.5411], ["N", 0.8333, 0.1667, 0.5411], ["Ga", 0.0, 0.5, 0.4984], ["Ga", 0.1667, 0.8333, 0.4984], ["Ga", 0.0, 0.0, 0.4984], ["Ga", 0.1667, 0.3333, 0.4984], ["Ga", 0.3333, 0.6667, 0.4984], ["Ga", 0.3333, 0.1667, 0.4984], ["Ga", 0.5, 0.5, 0.4984], ["Ga", 0.6667, 0.8333, 0.4984], ["Ga", 0.5, 0.0, 0.4984], ["Ga", 0.6667, 0.3333, 0.4984], ["Ga", 0.8333, 0.6667, 0.4984], ["Ga", 0.8333, 0.1667, 0.4984], ["N", 0.1667, 0.6667, 0.4844], ["N", 0.3333, 1.0, 0.4844], ["N", 0.1667, 0.1667, 0.4844], ["N", 0.3333, 0.5, 0.4844], ["N", 0.5, 0.8333, 0.4844], ["N", 0.5, 0.3333, 0.4844], ["N", 0.6667, 0.6667, 0.4844], ["N", 0.8333, 1.0, 0.4844], ["N", 0.6667, 0.1667, 0.4844], ["N", 0.8333, 0.5, 0.4844], ["N", 0.0, 0.8333, 0.4844], ["N", 1.0, 0.3333, 0.4844], ["Ga", 0.1667, 0.6667, 0.4418], ["Ga", 0.3333, 1.0, 0.4418], ["Ga", 0.1667, 0.1667, 0.4418], ["Ga", 0.3333, 0.5, 0.4418], ["Ga", 0.5, 0.8333, 0.4418], ["Ga", 0.5, 0.3333, 0.4418], ["Ga", 0.6667, 0.6667, 0.4418], ["Ga", 0.8333, 1.0, 0.4418], ["Ga", 0.6667, 0.1667, 0.4418], ["Ga", 0.8333, 0.5, 0.4418], ["Ga", 0.0, 0.8333, 0.4418], ["Ga", 1.0, 0.3333, 0.4418], ["N", 0.0, 0.5, 0.4278], ["N", 0.1667, 0.8333, 0.4278], ["N", 0.0, 0.0, 0.4278], ["N", 0.1667, 0.3333, 0.4278], ["N", 0.3333, 0.6667, 0.4278], ["N", 0.3333, 0.1667, 0.4278], ["N", 0.5, 0.5, 0.4278], ["N", 0.6667, 0.8333, 0.4278], ["N", 0.5, 0.0, 0.4278], ["N", 0.6667, 0.3333, 0.4278], ["N", 0.8333, 0.6667, 0.4278], ["N", 0.8333, 0.1667, 0.4278], ["Ga", 0.0, 0.5, 0.3852], ["Ga", 0.1667, 0.8333, 0.3852], ["Ga", 0.0, 0.0, 0.3852], ["Ga", 0.1667, 0.3333, 0.3852], ["Ga", 0.3333, 0.6667, 0.3852], ["Ga", 0.3333, 0.1667, 0.3852], ["Ga", 0.5, 0.5, 0.3852], ["Ga", 0.6667, 0.8333, 0.3852], ["Ga", 0.5, 0.0, 0.3852], ["Ga", 0.6667, 0.3333, 0.3852], ["Ga", 0.8333, 0.6667, 0.3852], ["Ga", 0.8333, 0.1667, 0.3852], ["N", 0.1667, 0.6667, 0.3712], ["N", 0.3333, 1.0, 0.3712], ["N", 0.1667, 0.1667, 0.3712], ["N", 0.3333, 0.5, 0.3712], ["N", 0.5, 0.8333, 0.3712], ["N", 0.5, 0.3333, 0.3712], ["N", 0.6667, 0.6667, 0.3712], ["N", 0.8333, 1.0, 0.3712], ["N", 0.6667, 0.1667, 0.3712], ["N", 0.8333, 0.5, 0.3712], ["N", 0.0, 0.8333, 0.3712], ["N", 1.0, 0.3333, 0.3712], ["H", 0.3333, 1.0, 0.349], ["H", 0.1667, 0.1667, 0.349], ["H", 0.3333, 0.5, 0.349], ["H", 0.5, 0.8333, 0.349], ["H", 0.6667, 0.6667, 0.349], ["H", 0.6667, 0.1667, 0.349], ["H", 0.8333, 0.5, 0.349], ["H", 0.0, 0.8333, 0.349], ["H", 1.0, 0.3333, 0.349], ["Ga", 0.0002, 0.499, 0.9998], ["Ga", 0.1754, 0.8353, 0.9996], ["Ga", 0.0049, 0.003, 0.0001], ["Ga", 0.1695, 0.3333, 0.0015], ["Ga", 0.3306, 0.663, 0.0012], ["Ga", 0.3353, 0.1695, 0.0003], ["Ga", 0.4986, 0.5006, 0.0004], ["Ga", 0.6727, 0.8358, 0.9995], ["Ga", 0.5042, 0.0045, 0.0009], ["Ga", 0.6662, 0.335, 0.0008], ["Ga", 0.8331, 0.6666, 0.9956], ["Ga", 0.8356, 0.1648, 0.0013], ["N", 0.1653, 0.665, 0.0144], ["N", 0.3382, 0.005, 0.0142], ["N", 0.1693, 0.1675, 0.0149], ["N", 0.3337, 0.4999, 0.0152], ["N", 0.502, 0.8336, 0.0126], ["N", 0.4996, 0.3352, 0.0149], ["N", 0.669, 0.6671, 0.0127], ["N", 0.8373, 0.0001, 0.0149], ["N", 0.6722, 0.1711, 0.0146], ["N", 0.8353, 0.5035, 0.0127], ["N", 0.0032, 0.8324, 0.0114], ["N", 0.0021, 0.3335, 0.0144], ["Ga", 0.166, 0.6662, 0.0566], ["Ga", 0.3339, 0.001, 0.0566], ["Ga", 0.167, 0.1667, 0.057], ["Ga", 0.3335, 0.4997, 0.0571], ["Ga", 0.5007, 0.8334, 0.0561], ["Ga", 0.4995, 0.3335, 0.0568], ["Ga", 0.6676, 0.6666, 0.0558], ["Ga", 0.834, 0.0001, 0.0569], ["Ga", 0.6678, 0.1678, 0.0569], ["Ga", 0.8338, 0.5013, 0.0557], ["Ga", 0.9999, 0.8324, 0.0553], ["Ga", 0.0004, 0.3336, 0.0567], ["N", 0.0, 0.5, 0.0706], ["N", 0.1667, 0.8333, 0.0706], ["N", 0.0, 0.0, 0.0706], ["N", 0.1667, 0.3333, 0.0706], ["N", 0.3333, 0.6667, 0.0706], ["N", 0.3333, 0.1667, 0.0706], ["N", 0.5, 0.5, 0.0706], ["N", 0.6667, 0.8333, 0.0706], ["N", 0.5, 0.0, 0.0706], ["N", 0.6667, 0.3333, 0.0706], ["N", 0.8333, 0.6667, 0.0706], ["N", 0.8333, 0.1667, 0.0706], ["Ga", 0.0, 0.5, 0.1132], ["Ga", 0.1667, 0.8333, 0.1132], ["Ga", 0.0, 0.0, 0.1132], ["Ga", 0.1667, 0.3333, 0.1132], ["Ga", 0.3333, 0.6667, 0.1132], ["Ga", 0.3333, 0.1667, 0.1132], ["Ga", 0.5, 0.5, 0.1132], ["Ga", 0.6667, 0.8333, 0.1132], ["Ga", 0.5, 0.0, 0.1132], ["Ga", 0.6667, 0.3333, 0.1132], ["Ga", 0.8333, 0.6667, 0.1132], ["Ga", 0.8333, 0.1667, 0.1132], ["N", 0.1667, 0.6667, 0.1272], ["N", 0.3333, 1.0, 0.1272], ["N", 0.1667, 0.1667, 0.1272], ["N", 0.3333, 0.5, 0.1272], ["N", 0.5, 0.8333, 0.1272], ["N", 0.5, 0.3333, 0.1272], ["N", 0.6667, 0.6667, 0.1272], ["N", 0.8333, 1.0, 0.1272], ["N", 0.6667, 0.1667, 0.1272], ["N", 0.8333, 0.5, 0.1272], ["N", 0.0, 0.8333, 0.1272], ["N", 1.0, 0.3333, 0.1272], ["Ga", 0.1667, 0.6667, 0.1698], ["Ga", 0.3333, 1.0, 0.1698], ["Ga", 0.1667, 0.1667, 0.1698], ["Ga", 0.3333, 0.5, 0.1698], ["Ga", 0.5, 0.8333, 0.1698], ["Ga", 0.5, 0.3333, 0.1698], ["Ga", 0.6667, 0.6667, 0.1698], ["Ga", 0.8333, 1.0, 0.1698], ["Ga", 0.6667, 0.1667, 0.1698], ["Ga", 0.8333, 0.5, 0.1698], ["Ga", 0.0, 0.8333, 0.1698], ["Ga", 1.0, 0.3333, 0.1698], ["N", 0.0, 0.5, 0.1838], ["N", 0.1667, 0.8333, 0.1838], ["N", 0.0, 0.0, 0.1838], ["N", 0.1667, 0.3333, 0.1838], ["N", 0.3333, 0.6667, 0.1838], ["N", 0.3333, 0.1667, 0.1838], ["N", 0.5, 0.5, 0.1838], ["N", 0.6667, 0.8333, 0.1838], ["N", 0.5, 0.0, 0.1838], ["N", 0.6667, 0.3333, 0.1838], ["N", 0.8333, 0.6667, 0.1838], ["N", 0.8333, 0.1667, 0.1838], ["Ga", 0.0, 0.5, 0.2265], ["Ga", 0.1667, 0.8333, 0.2265], ["Ga", 0.0, 0.0, 0.2265], ["Ga", 0.1667, 0.3333, 0.2265], ["Ga", 0.3333, 0.6667, 0.2265], ["Ga", 0.3333, 0.1667, 0.2265], ["Ga", 0.5, 0.5, 0.2265], ["Ga", 0.6667, 0.8333, 0.2265], ["Ga", 0.5, 0.0, 0.2265], ["Ga", 0.6667, 0.3333, 0.2265], ["Ga", 0.8333, 0.6667, 0.2265], ["Ga", 0.8333, 0.1667, 0.2265], ["N", 0.1667, 0.6667, 0.2404], ["N", 0.3333, 1.0, 0.2404], ["N", 0.1667, 0.1667, 0.2404], ["N", 0.3333, 0.5, 0.2404], ["N", 0.5, 0.8333, 0.2404], ["N", 0.5, 0.3333, 0.2404], ["N", 0.6667, 0.6667, 0.2404], ["N", 0.8333, 1.0, 0.2404], ["N", 0.6667, 0.1667, 0.2404], ["N", 0.8333, 0.5, 0.2404], ["N", 0.0, 0.8333, 0.2404], ["N", 1.0, 0.3333, 0.2404], ["H", 0.3333, 1.0, 0.2627], ["H", 0.1667, 0.1667, 0.2627], ["H", 0.3333, 0.5, 0.2627], ["H", 0.5, 0.8333, 0.2627], ["H", 0.6667, 0.6667, 0.2627], ["H", 0.6667, 0.1667, 0.2627], ["H", 0.8333, 0.5, 0.2627], ["H", 0.0, 0.8333, 0.2627], ["H", 1.0, 0.3333, 0.2627], ["O", 0.2399, 0.7702, 0.8275], ["Ti", 0.5029, 0.1143, 0.7202], ["Ti", 0.9899, 0.4461, 0.7209], ["Ti", 0.4152, 0.9151, 0.841], ["O", 0.9097, 0.8827, 0.9134], ["O", 0.7361, 0.0004, 0.7526], ["O", 0.6414, 0.4012, 0.7881], ["O", 0.3583, 0.8722, 0.706], ["O", 0.8821, 0.8346, 0.7537], ["O", 0.8852, 0.3238, 0.9097], ["Ti", 0.3081, 0.4705, 0.6696], ["Ti", 0.778, 0.6657, 0.9174], ["Ti", 0.2947, 0.7599, 0.9359], ["O", 0.8626, 0.1583, 0.961], ["O", 0.8211, 0.276, 0.7879], ["O", 0.1685, 0.3287, 0.9603], ["O", 0.1802, 0.4519, 0.7026], ["O", 0.9959, 0.8343, 0.6981], ["O", 0.4796, 0.4902, 0.6513], ["Dy", 0.9992, 0.6536, 0.8407], ["O", 0.4686, 0.487, 0.9604], ["O", 0.2534, 0.671, 0.7563], ["O", 0.6681, 0.7385, 0.8974], ["O", 0.9632, 0.0663, 0.8601], ["O", 0.3732, 0.0184, 0.8659], ["Ti", 0.8244, 0.4495, 0.787], ["O", 0.9079, 0.6529, 0.7951], ["O", 0.8726, 0.2482, 0.7128], ["O", 0.9098, 0.4858, 0.7502], ["O", 0.3345, 0.0825, 0.7039], ["O", 0.4441, 0.9613, 0.6501], ["Ti", 0.987, 0.5281, 0.9037], ["O", 0.1494, 0.8261, 0.6533], ["O", 0.8838, 0.6096, 0.8943], ["O", 0.8225, 0.6642, 0.9551], ["Ti", 0.7464, 0.2589, 0.6801], ["O", 0.1472, 0.6902, 0.9132], ["O", 0.736, 0.0127, 0.8136], ["Ti", 0.7112, 0.7998, 0.7327], ["O", 0.5177, 0.7477, 0.7271], ["O", 0.2061, 0.0932, 0.8989], ["O", 0.9016, 0.8885, 0.8124], ["O", 0.0856, 0.1344, 0.7288], ["O", 0.0151, 0.1656, 0.9163], ["O", 0.0493, 0.517, 0.8023], ["Ti", 0.5999, 0.0004, 0.7839], ["Ti", 0.4477, 0.6508, 0.7635], ["Dy", 0.0172, 0.2892, 0.8757], ["O", 0.327, 0.5639, 0.8007], ["O", 0.6135, 0.078, 0.6948], ["Dy", 0.5174, 0.8497, 0.6808], ["O", 0.0308, 0.5036, 0.8678], ["O", 0.5227, 0.067, 0.7569], ["O", 0.8342, 0.9523, 0.7074], ["O", 0.6096, 0.2964, 0.7125], ["O", 0.7064, 0.0056, 0.9123], ["O", 0.0158, 0.2678, 0.8278], ["Ti", 0.8446, 0.8467, 0.6741], ["O", 0.7928, 0.4475, 0.8321], ["Ti", 0.1822, 0.1753, 0.9361], ["O", 0.8661, 0.4591, 0.6921], ["Ti", 0.5638, 0.8166, 0.8958], ["Ti", 0.2377, 0.6525, 0.7973], ["O", 0.0559, 0.3455, 0.7498], ["Ti", 0.6247, 0.4322, 0.8274], ["O", 0.9681, 0.9705, 0.6505], ["O", 0.4795, 0.3067, 0.8538], ["O", 0.2464, 0.8421, 0.963], ["O", 0.5126, 0.1968, 0.912], ["O", 0.0195, 0.551, 0.6475], ["O", 0.3081, 0.6287, 0.9615], ["Ti", 0.2266, 0.3482, 0.7266], ["Ti", 0.0389, 0.9358, 0.7308], ["O", 0.5564, 0.0465, 0.9623], ["Ti", 0.9074, 0.0579, 0.8182], ["Ti", 0.9069, 0.1311, 0.7385], ["Ti", 0.8529, 0.993, 0.937], ["O", 0.1582, 0.889, 0.7478], ["O", 0.8168, 0.2053, 0.6514], ["Ti", 0.3947, 0.1737, 0.8813], ["O", 0.4724, 0.8175, 0.786], ["O", 0.8378, 0.6684, 0.6545], ["Ti", 0.9898, 0.6477, 0.6729], ["O", 0.095, 0.6466, 0.7068], ["O", 0.3563, 0.653, 0.6546], ["O", 0.176, 0.3425, 0.6487], ["O", 0.1489, 0.4386, 0.9137], ["O", 0.6772, 0.614, 0.8248], ["O", 0.3658, 0.3831, 0.6996], ["O", 0.0279, 0.0352, 0.9601], ["Ti", 0.5843, 0.0746, 0.9256], ["O", 0.6823, 0.8328, 0.6539], ["O", 0.4441, 0.9069, 0.9144], ["Ti", 0.2211, 0.7801, 0.7312], ["Ti", 0.514, 0.3613, 0.9391], ["O", 0.6236, 0.4905, 0.9136], ["Ti", 0.0261, 0.9695, 0.8818], ["Ti", 0.3062, 0.9912, 0.6688], ["O", 0.6304, 0.6913, 0.7696], ["Ti", 0.9953, 0.3222, 0.9416], ["O", 0.6335, 0.3437, 0.9621], ["O", 0.655, 0.3305, 0.654], ["O", 0.7024, 0.6805, 0.7045], ["Ti", 0.0011, 0.3254, 0.791], ["O", 0.3344, 0.3428, 0.9167], ["O", 0.5163, 0.8483, 0.86], ["Dy", 0.5998, 0.4572, 0.6858], ["O", 0.3241, 0.1841, 0.9598], ["O", 0.0418, 0.851, 0.8604], ["O", 0.9705, 0.1399, 0.7805], ["O", 0.3517, 0.4649, 0.7525], ["Ti", 0.3228, 0.4964, 0.933], ["O", 0.3144, 0.1284, 0.6483], ["O", 0.5174, 0.0441, 0.8156], ["Ti", 0.7958, 0.7307, 0.7943], ["O", 0.9942, 0.4663, 0.9598], ["O", 0.4054, 0.6587, 0.9121], ["O", 0.7249, 0.8665, 0.9606]]}, "definitions": "The barrier for holes is the channel's valence edge less the insulator's, and that for electrons is the insulator's conduction edge less the channel's. By our own rule, the glass's valence edge passes over one filled level for every 20 anions, which in oxides usually puts it 0.2 to 0.7 eV under the highest, and with nitrogen can put it further. Its conduction edge passes over up to as many empty levels that are spread over fewer than ten atoms.", "run_times": ["r²SCAN and HSE06 on the channel's crystal in our DFT code (4 atoms): 11 s on 16 vCPUs (Intel Xeon).", "melt, quench and vibrations of the glass with PET-MAD, 6 runs (106 atoms): 1,213 to 2,264 s each on 4 vCPUs (AMD EPYC, Intel Xeon).", "r²SCAN relaxation of the glass in our DFT code, 6 runs (106 atoms): 212 to 437 s each on 16 vCPUs (AMD EPYC, Intel Xeon).", "levels of the glass in our DFT code, once with HSE06 and twice with dielectric-dependent PBE0, 6 runs (106 atoms): 451 to 888 s each on 16 vCPUs (AMD EPYC, Intel Xeon).", "melt and quench of the insulator on the channel with PET-MAD, 10 runs (286 atoms): 1,099 to 1,858 s each on 16 vCPUs (AMD EPYC).", "r²SCAN relaxation of the stack in our DFT code, 10 runs (376 atoms): 395 to 1,068 s each on 16 vCPUs (AMD EPYC, Intel Xeon)."]}